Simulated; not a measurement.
{"material": "amorphous Ge₄₁Sb₂₃Se₃₆", "family": "infrared chalcogenide glasses", "design": {"base": "Ge", "second": "Se", "second_percent": 36, "third": "Sb", "third_percent": 23, "fourth": null, "fourth_percent": 0}, "nominal_atomic_percent": {"Ge": 41.0, "Sb": 23.0, "Se": 36.0}, "method": "One cell of this glass, which learned potentials quenched from the melt and DFT then relaxed. One cell's values scatter about the glass's. The melts were cooled under a load, which was chosen to bring six trial glasses near their measured densities. So fast a quench leaves more disorder than a real glass has, and the composition may really crystallise or unmix. VASP then calculated the cells in r²SCAN+rVV10 at one k-point, without spin. A cell counts as relaxed if no force is over 0.15 eV/Å. A learned potential proposes how the ions follow a strain or a field, and directions in which it slides are pinned. That can leave one cell's modulus a fifth too high. The moduli are Voigt's averages, an upper bound. Neighbours are counted within 0.4 Å of the sum of their covalent radii but not across four-membered rings, and their means are over the atoms. The mean bond length averages each kind of bond's median. The formation energy is from the elements' crystals and molecules, whose runs had their own cutoff and k-meshes, with no correction. The electrons' responses are plain r²SCAN's. The spectrum is of independent electrons on a finer mesh, with the empty bands raised by HSE06's shift. Tauc's line is fitted where α is 100,000 to 400,000 per cm. The index is at 1550 nm, from that spectrum alone. The index leaves out the defects' absorption, below the Tauc gap or under 0.25 eV in r²SCAN. A nearly gapless cell's index can be a fifth from the others'.", "check_against_measurements": {"summary": "Against measurements on chalcogenide films and glasses, this method's mean error, and its root-mean-square error in a change, were: density 3% low and 4% (32 cases, and 1 with no value); Young's modulus 14% low and 20% (32 cases); index 7% high and 11% (18 cases); dielectric constant κ 4% high and 24% (8 cases, and 2 with no value); Tauc gap 22% low and 29% (27 cases). Over amorphous materials of all sorts, they were 1% high and 2% for 50 bond lengths, and 1% high and 13% for 53 coordination numbers. Between like materials the Tauc gap did no better than predicting no change. There were too few cases to judge dielectric constant κ. No formation energy or thermal conductivity was compared.", "properties": {"density": {"bar": "met", "least_change_taken_as_resolved": "10%"}, "Young's modulus": {"bar": "missed, with an error in a change of 20%, against a bar of 13% and 44% for predicting no change", "least_change_taken_as_resolved": "22%"}, "refractive index": {"bar": "missed, with an error in a change of 11%, against a bar of 3.5% and 22% for predicting no change", "least_change_taken_as_resolved": "13%"}, "mean bond length": {"bar": "missed, with an error in a change of 2.7% among films, against a bar of 2% and 22% for predicting no change", "least_change_taken_as_resolved": "4%"}, "mean coordination number": {"bar": "missed, with an error in a change of 13% (15% among films), against a bar of 10% and 69% for predicting no change", "least_change_taken_as_resolved": "17%"}}, "failed": {"Tauc gap, between like materials": "an error in a change of 29%, against a bar of 9% and 24% for predicting no change"}}, "atoms_in_the_cell": {"Ge": 40, "Sb": 22, "Se": 35}, "density_g_per_cm3": 5.176, "youngs_modulus_gpa": 32.458, "mean_coordination": 3.072, "mean_bond_length_angstrom": 2.567, "formation_energy_ev_per_atom": -0.031, "bulk_modulus_gpa": 22.862, "shear_modulus_gpa": 12.846, "failures": [], "structure_from_the_learned_potential": {"cubic_cell_side_angstrom": 13.817, "positions_angstrom": {"Ge": [[13.21, 9.792, 12.274], [7.741, 0.31, 0.108], [5.228, 9.665, 13.114], [6.085, 7.312, 8.016], [7.158, 9.415, 11.668], [2.847, 7.892, 6.068], [13.052, 6.937, 4.545], [3.803, 2.02, 4.228], [10.279, 1.333, 8.021], [6.723, 13.002, 8.797], [10.519, 2.996, 10.038], [0.939, 8.755, 4.845], [10.883, 8.895, 11.902], [11.476, 8.832, 3.855], [13.665, 9.195, 8.361], [9.623, 4.039, 3.758], [12.876, 6.98, 0.505], [10.223, 2.925, 0.689], [1.129, 4.048, 2.421], [12.322, 2.458, 13.344], [3.919, 13.179, 12.584], [10.509, 4.654, 6.375], [9.383, 6.904, 9.42], [4.221, 8.758, 2.119], [3.899, 13.376, 8.733], [6.278, 13.477, 12.083], [8.559, 13.713, 5.435], [0.192, 10.541, 6.327], [12.302, 1.235, 3.072], [7.155, 7.431, 10.233], [7.36, 11.696, 10.871], [5.531, 2.195, 6.111], [4.029, 2.747, 10.187], [0.155, 2.214, 9.505], [1.497, 2.999, 12.76], [12.994, 12.781, 3.851], [4.723, 1.574, 1.89], [5.692, 9.849, 5.036], [13.541, 11.328, 1.807], [9.031, 6.702, 5.589]], "Sb": [[1.926, 5.635, 7.071], [9.543, 8.646, 7.381], [5.146, 3.453, 13.794], [4.881, 7.396, 4.422], [6.347, 5.616, 1.555], [9.015, 7.923, 3.244], [3.297, 9.624, 8.08], [3.051, 7.798, 10.329], [3.911, 11.744, 4.187], [1.521, 0.418, 4.615], [6.084, 9.958, 7.629], [7.824, 10.531, 3.63], [2.259, 12.269, 6.617], [0.153, 2.265, 6.386], [8.367, 5.845, 13.285], [5.723, 10.951, 1.645], [6.678, 5.617, 6.051], [11.517, 11.116, 5.421], [1.972, 10.055, 2.796], [4.202, 5.61, 8.896], [8.833, 8.752, 13.634], [9.79, 12.629, 11.258]], "Se": [[3.098, 0.049, 0.896], [6.306, 5.698, 11.556], [0.865, 8.146, 13.062], [12.78, 3.309, 4.252], [9.629, 12.676, 0.125], [12.004, 7.783, 7.279], [6.738, 1.204, 10.323], [9.141, 12.949, 7.841], [11.289, 6.787, 10.853], [6.102, 13.608, 5.897], [0.122, 10.693, 10.161], [0.615, 6.533, 2.39], [2.927, 4.266, 4.213], [8.949, 4.736, 8.507], [0.784, 7.068, 9.184], [10.285, 10.306, 10.092], [8.847, 2.347, 6.332], [2.824, 4.588, 0.286], [12.401, 3.99, 8.834], [13.629, 1.216, 1.086], [12.492, 1.199, 11.342], [10.439, 5.101, 1.615], [9.937, 1.562, 2.66], [8.336, 2.559, 13.166], [13.544, 11.95, 13.326], [3.59, 1.841, 7.82], [12.246, 0.395, 6.886], [6.788, 0.374, 2.291], [3.332, 10.883, 12.25], [1.768, 3.941, 10.439], [11.931, 9.58, 1.61], [2.653, 0.389, 10.799], [13.32, 4.55, 12.953], [7.218, 3.906, 3.346], [4.241, 7.598, 0.036]]}}, "structure_relaxed_by_dft": {"cubic_cell_side_angstrom": 13.887, "positions_angstrom": {"Ge": [[13.241, 9.809, 12.32], [7.705, 0.245, 0.161], [5.217, 9.701, 13.122], [6.121, 7.282, 8.019], [7.153, 9.424, 11.68], [2.999, 7.901, 6.01], [13.21, 6.999, 4.528], [3.848, 2.001, 4.264], [10.221, 1.462, 8.195], [6.699, 13.053, 8.865], [10.559, 3.287, 10.086], [1.03, 8.799, 4.852], [10.879, 8.956, 12.036], [11.701, 8.975, 3.892], [13.724, 9.234, 8.336], [9.589, 3.993, 3.761], [12.934, 6.954, 0.494], [10.182, 2.868, 0.734], [1.233, 4.107, 2.451], [12.303, 2.468, 13.459], [3.874, 13.207, 12.702], [10.503, 4.58, 6.253], [9.42, 7.014, 9.454], [4.253, 8.761, 2.041], [3.903, 13.402, 8.864], [6.236, 13.482, 12.198], [8.655, 13.811, 5.652], [0.328, 10.617, 6.338], [12.353, 1.32, 3.2], [7.156, 7.437, 10.254], [7.34, 11.723, 10.942], [5.606, 2.144, 6.191], [4.066, 2.699, 10.344], [0.142, 2.298, 9.642], [1.444, 3.054, 12.851], [13.184, 12.898, 3.762], [4.659, 1.537, 1.876], [5.798, 9.959, 4.998], [13.716, 11.395, 1.73], [9.168, 6.772, 5.614]], "Sb": [[1.969, 5.649, 6.991], [9.591, 8.737, 7.415], [5.07, 3.353, 13.794], [5.07, 7.42, 4.399], [6.321, 5.488, 1.472], [9.225, 8.092, 3.301], [3.401, 9.611, 8.076], [3.085, 7.745, 10.291], [3.982, 11.849, 4.092], [1.479, 0.442, 4.755], [6.199, 9.959, 7.652], [7.927, 10.67, 3.534], [2.39, 12.322, 6.602], [0.078, 2.313, 6.539], [8.407, 5.81, 13.314], [5.788, 11.006, 1.546], [6.787, 5.668, 6.068], [11.762, 11.284, 5.416], [2.038, 10.085, 2.752], [4.22, 5.556, 8.823], [8.752, 8.75, 13.717], [9.737, 12.711, 11.381]], "Se": [[3.041, 13.838, 0.966], [6.39, 5.636, 11.582], [0.813, 8.099, 13.026], [12.909, 3.433, 4.362], [9.54, 12.628, 0.209], [12.041, 7.857, 7.234], [6.706, 1.183, 10.441], [9.232, 13.074, 8.094], [11.332, 6.894, 10.888], [6.178, 13.638, 5.874], [0.059, 10.698, 10.173], [0.72, 6.605, 2.348], [3.087, 4.301, 4.205], [9.033, 4.812, 8.563], [0.802, 7.093, 9.108], [10.313, 10.404, 10.229], [8.663, 2.342, 6.498], [2.833, 4.656, 0.289], [12.515, 4.087, 8.847], [13.614, 1.267, 1.156], [12.541, 1.239, 11.445], [10.455, 5.052, 1.67], [9.964, 1.563, 2.769], [8.319, 2.488, 13.234], [13.591, 12.008, 13.307], [3.662, 1.827, 7.917], [12.176, 0.504, 7.073], [6.754, 0.39, 2.338], [3.309, 10.932, 12.276], [1.792, 3.997, 10.544], [12.024, 9.711, 1.607], [2.636, 0.407, 10.923], [13.27, 4.59, 12.969], [7.184, 3.904, 3.376], [4.268, 7.615, 13.799]]}}, "run_times": ["melt and quench on a learned NEP in LAMMPS, and an anneal on PET-MAD-S 1.6, 6 runs (97 to 103 atoms): 1,204 to 1,684 s each on 4 vCPUs (AMD EPYC).", "r²SCAN+rVV10 relaxation in VASP, 6 runs (97 to 103 atoms): 343 to 2,167 s each on 16 vCPUs (AMD EPYC, Intel Xeon).", "a step, with no result, 4 runs: 67 to 3,728 s each on 16 vCPUs (AMD EPYC, Intel Xeon).", "r²SCAN+rVV10 elastic constants in VASP, 6 runs (97 to 103 atoms): 738 to 2,033 s each on 16 vCPUs (AMD EPYC).", "HSE06 levels in VASP, 4 runs (97 to 103 atoms): 104 to 327 s each on 16 vCPUs (AMD EPYC, Intel Xeon).", "r²SCAN optical spectrum in VASP, 4 runs (97 to 103 atoms): 538 to 760 s each on 16 vCPUs (AMD EPYC)."]}